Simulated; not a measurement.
{"formula": "LiPr2OsO6", "space_group": "P2_1/c", "property": "magnetic ordering temperature, exchange couplings and magnons", "method": {"name": "r²SCAN fit to collinear orders' energies, with a classical Monte Carlo", "program": "Our DFT code and UppASD 6.0.2", "known_error": "On insulators in our tests, it came within a quarter of the measured ordering temperature for 8 of 17, and was mostly too high."}, "notes": ["These values belong to the calculated collinear order, which may well not be the real one, and another order would have others.", "The couplings are from the energies of collinear orders, with the relaxed crystal held. 17 runs were made, in cells of up to 40 atoms. The k-meshes have 18 to 36 points.", "The model leaves out anisotropy, which can hold a collinear order against a small gain.", "The Curie–Weiss temperature is much rougher than an ordering temperature, and can have the wrong sign where couplings compete.", "A coupling's neighbours are the number of such pairs that an atom of its first site has, on average.", "With the same couplings, quantum spins S would have mean-field and Curie–Weiss temperatures (S + 1)/S times as large as these classical ones.", "The values leave out spin–orbit coupling.", "The remaining notes are on the crystal's structure and ground state.", "Pr is calculated as trivalent, with its 4f electrons held in the core, so their moment and levels are left out. Its PAW file is pslibrary's, regenerated with an added f projector that was set by agreement with VASP.", "Pr's filled 4f level can really lie above the anions' bands, and narrow the gap greatly.", "With spin–orbit coupling a gap in r²SCAN is usually too narrow, so it needn't be nearer the real one than the gap without.", "The ground state's values with spin–orbit coupling are our DFT code's without it, plus the changes that VASP finds in r²SCAN, since our DFT code can't add it with our PAW files that hold 4f electrons in the core.", "The magnetic orders were compared without spin–orbit coupling, which is strong on Os, and can change which is lowest.", "r²SCAN can choose the wrong magnetic order, or give one to a crystal that really has none."], "caution": "Some of these results are doubtful; see the notes after them.", "values": {"neel_temperature_without_4f_moments_K": null, "mean_field_temperature_without_4f_moments_K": null, "curie_weiss_temperature_without_4f_moments_K": -123, "model_keeps_the_order": false, "magnon_bandwidth_meV": null, "mean_spins_with_what_they_induce_μB": {"Os": 3.0}, "chief_couplings": [{"pair": "Os–Os", "distance_Å": 5.49, "neighbours": 2, "spins": "opposed", "J_meV": -0.87}, {"pair": "Os–Os", "distance_Å": 5.55, "neighbours": 4, "spins": "half opposed", "J_meV": -1.97}, {"pair": "Os–Os", "distance_Å": 5.58, "neighbours": 4, "spins": "half opposed", "J_meV": -2.98}, {"pair": "Os–Os", "distance_Å": 5.75, "neighbours": 2, "spins": "opposed", "J_meV": -4.97}, {"pair": "Os–Os", "distance_Å": 7.95, "neighbours": 2, "spins": "parallel", "J_meV": -0.17}]}, "structure": {"cell": {"a": 5.486, "b": 5.748, "c": 9.505, "beta": 124.84}, "sites": [["Li", "2a", 0, 0, 0], ["Pr", "4e", 0.2348, 0.0622, 0.7489], ["Os", "2d", 0.5, 0, 0.5], ["O", "4e", 0.1661, 0.1917, 0.4556], ["O", "4e", 0.2636, 0.7154, 0.4517], ["O", "4e", 0.3448, 0.0248, 0.2566]], "relaxed_in": "r²SCAN", "starting_structure": "a calculated one from the Materials Project"}, "ground_state": {"method": "r²SCAN", "program": "our DFT code", "energy_above_hull_meV_per_atom": 0, "magnetic_order_without_4f_moments": "antiferromagnetic"}, "notes_on_the_results": {"notes": ["They are fitted to E = −Σ J e·e over pairs of unit vectors, so a positive J favours parallel spins. There are 6 couplings, out to 7.9 Å, which take in those of longer bonds. Of the couplings, 1 is too small to tell from none, and taken as none. The fit misses the energies by 0.16 meV per spin, where those energies span 22 meV per spin. The 4f spins of Pr are left out, since those electrons are held in the core. So these results are for the other spins alone. In the real crystal the 4f spins couple to those, which can change the order, its temperature and its magnons, most where the other spins' own couplings are weak.", "All of one atom's couplings add up to: Os +11.3 meV. In such a sum each counts as positive where it favours this order. In the model, parallel spins lie 22 meV per spin above this order, with the structure held.", "Cooled in UppASD, the model ends in a spiral or canted state, 0.99 meV per spin below this order. That gain is 14.9% of the cooled state's energy. In that state the Os–Os pairs at 5.55 Å that are parallel in this order have a mean cosine of −0.50, and the Os–Os pairs at 5.58 Å that are parallel in this order have a mean cosine of −0.50.", "In a classical Monte Carlo (UppASD) the cooled state orders at 22 K, against 52 K in mean field. Since that state isn't the collinear order that was calculated, neither of its temperatures is given as a value.", "The remaining notes are on the crystal's structure and ground state.", "The ground state's band edges weren't searched for again with spin–orbit coupling, so its gap with that may be too wide.", "Without a U, the gap in r²SCAN of a compound with moments on an open d shell can be several times too narrow."]}, "run_times": {"this_property": ["Our DFT code, r²SCAN single point, 16 runs (spin-polarised): from 9 s (20 atoms, 36 k-points) to 35 s (40 atoms, 3×3×3 k-mesh) on 16 vCPUs (AMD EPYC), summing to 4.7 min.", "Our DFT code, r²SCAN single point (20 atoms, 36 k-points, spin-polarised): 23 s on 4 vCPUs (AMD EPYC).", "UppASD, classical Heisenberg Monte Carlo temperature scan with the model's ground state (4 spins and 28 couplings per cell, supercells of some thousands of spins): 47 s on 16 vCPUs (Intel Xeon).", "Together these used 88 vCPU-minutes."]}}